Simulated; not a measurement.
{"formula": "Y6BiAs3Se2", "space_group": "C2/m", "property": "plasma frequency and Fermi velocity", "method": {"name": "r²SCAN+rVV10", "program": "The DFT code and BoltzTraP2 26.3.1", "known_error": "In our tests on 28 metals, its plasma frequencies missed the measured ones by 13% in the median and were mostly too high, most of all in the magnets Fe and FeSn, at 1.7 and 2.6 times the measured."}, "notes": ["BoltzTraP2 interpolated the bands from 1453 irreducible k-points. The sums over the Fermi surface are at 300 K, without spin–orbit coupling. The plasma frequency is Drude's, unscreened. All electrons are taken to have one mean free path λ, which isn't calculated. Correlations that make electrons heavier are left out."], "values": {"plasma_frequency_eV": 3.9, "rms_fermi_velocity_1e5_m_per_s": 7.25, "resistivity_times_mean_free_path_1e-16_ohm_m2": 24.1, "lowest_plasma_frequency_eV": 3.68, "highest_plasma_frequency_eV": 4.04, "resistivity_times_mean_free_path_along_best_axis_1e-16_ohm_m2": 22.3, "resistivity_times_mean_free_path_along_worst_axis_1e-16_ohm_m2": 26.6}, "structure": {"cell": {"a": 18.117, "b": 4.139, "c": 8.335, "beta": 103.76}, "sites": [["Y", "4i", 0.1644, 0, 0.5902], ["Y", "4i", 0.1729, 0, 0.078], ["Y", "4i", 0.4982, 0, 0.2655], ["Bi", "2a", 0, 0, 0], ["As", "2c", 0, 0, 0.5], ["As", "4i", 0.3337, 0, 0.1689], ["Se", "4i", 0.3313, 0, 0.6637]], "relaxed_in": "r²SCAN+rVV10", "starting_structure": "a calculated one from the Alexandria database"}, "ground_state": {"method": "r²SCAN+rVV10", "program": "dft", "energy_above_hull_meV_per_atom": 27, "magnetic_order": "none"}, "notes_on_the_results": {"notes": ["The plasma frequency is 4.04 eV along b, 3.97 at 26° from [101] and 3.68 at 16° from [10−1], with a root mean square of 3.90. On their own k-mesh, these sums have 0.28 states per eV and atom at the Fermi level.", "The resistivity times λ is 22.3 × 10⁻¹⁶ Ω m² along b, 23.7 at 27° from the normal to the ab plane and 26.6 at 5° from [10−1], with a harmonic mean of 24.1."]}, "run_times": {"this_property": ["r²SCAN+rVV10 single point with band energies, 7 runs (12 atoms, 160 k-points): from 11 s (bands at 85 k-points) to 79 s (bands at 1,453 k-points) on 16 vCPUs (AMD EPYC), summing to 4.3 min.", "BoltzTraP2, band interpolation and Boltzmann transport, 4 runs (12 atoms, 3 bands): from 4 s (85 irreducible k-points) to 9 s (1,453 irreducible k-points) on 4 vCPUs (AMD EPYC), summing to 23 s.", "Together these used 71 vCPU-minutes."]}}